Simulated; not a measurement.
{"formula": "BiSb3Te6", "space_group": "Cm", "property": "self-trapping of a carrier as a small polaron", "of": {"carrier": "electron"}, "method": {"name": "r²SCAN+rVV10 supercell at one k-point, searched from several distortions in PBEsol, with the carrier's self-interaction avoided by taking its energy from an orbital of the distorted, neutral cell and its forces from a run with a twentieth of it", "program": "VASP 6.6.1, with our DFT code for the permittivities", "known_error": "In 34 cases in oxides and halides, of which only three were free holes, it agreed with measurement on whether a carrier traps itself."}, "notes": ["A starting distortion around a single atom was calculated for Sb and Bi, and for no other element.", "Only a few of the crystal's bonds and sites were distorted, so a trap elsewhere isn't ruled out.", "The values leave out spin–orbit coupling.", "The remaining notes are on the crystal's structure and ground state.", "The ground state's two gaps alone don't show whether spin–orbit coupling has inverted the bands.", "Without spin–orbit coupling, the gap in r²SCAN+rVV10 of a compound of Pb, Bi or Po can be far wider than the real one, as it is in PbTe and Bi₂Te₃.", "With spin–orbit coupling a gap in r²SCAN+rVV10 is usually too narrow, unless the bands are inverted, so it needn't be nearer the real one than the gap without."], "structure": {"cell": {"a": 20.88, "b": 4.313, "c": 7.473, "beta": 96.87}, "sites": [["Bi", "2a", 0, 0, 0], ["Sb", "2a", 0.1931, 0, 0.3981], ["Sb", "2a", 0.4961, 0, 0.5022], ["Sb", "2a", 0.6881, 0, 0.8981], ["Te", "2a", 0.095, 0, 0.6962], ["Te", "2a", 0.2715, 0, 0.0896], ["Te", "2a", 0.4147, 0, 0.7988], ["Te", "2a", 0.5965, 0, 0.2028], ["Te", "2a", 0.7718, 0, 0.5937], ["Te", "2a", 0.9153, 0, 0.3132]], "relaxed_in": "r²SCAN+rVV10", "starting_structure": "a calculated one from the Alexandria database"}, "values": {"trapping_energy_eV": 0.0}, "ground_state": {"method": "r²SCAN+rVV10", "program": "our DFT code", "energy_above_hull_meV_per_atom": 0, "magnetic_order": "none"}, "notes_on_the_results": {"notes": ["The supercell has 50 atoms, and its images lie 11.4 Å apart. In that cell, at one mean-value k-point, away from Γ, VASP relaxed six starting distortions with PBEsol, in which none bound the electron, and then the likeliest of them with r²SCAN+rVV10. In r²SCAN+rVV10, at that k-point, the undistorted cell's lowest empty orbital is 42% on Te, 40% on Sb and 18% on Bi, counting only what lies within spheres about the atoms, which would miss much of it if it is s-like.", "No self-trapped electron was found. From the likeliest starting structure it spread too far to count as localised in both functionals, even when the forces that it exerts on the atoms were artificially increased. So the trapping energy is given as 0. A large polaron, wider than the cell, isn't ruled out."]}, "run_times": {"this_property": ["Our DFT code, r²SCAN single point, 2 runs (10 atoms): 8 s (36 k-points) and 26 s (135 k-points) on 4 vCPUs (AMD EPYC).", "Our DFT code, r²SCAN single point with band energies (10 atoms, 80 k-points, bands at 130 k-points): 25 s on 16 vCPUs (AMD EPYC).", "Our DFT code, r²SCAN single point with band energies, 2 runs (10 atoms, 80 k-points): 21 s (bands at 15 k-points) and 23 s (bands at 5 k-points) on 4 vCPUs (AMD EPYC).", "Our DFT code, r²SCAN DFPT permittivity and Born charges with their ground state (10 atoms, 25 k-points): 2.1 min on 16 vCPUs (AMD EPYC).", "Our DFT code, r²SCAN DFPT Γ-point phonons with their ground state (10 atoms, 25 k-points): 9.8 min on 16 vCPUs (AMD EPYC)."]}}